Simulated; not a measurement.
{"formula": "CaCrO3", "space_group": "Pnma", "property": "phonon spectrum", "method": {"name": "harmonic phonons by finite displacements in r²SCAN+U", "program": "The DFT code for the forces and phonopy 4.13 for the interpolation, with our own scripts for the force constants and sums", "known_error": "In our tests of r²SCAN on magnetic insulators, mostly with a U, the highest optical frequency at Γ, without any longitudinal shift, was typically 1% from the measured one and at worst 35% (17 crystals), and the entropy, which lacks the spins' part, up to 22% too low (4)."}, "notes": ["The force constants are from frozen waves at 8 distinct wavevectors, on a superlattice that is at least 10 Å across.", "The LO–TO splitting is from Born charges and ε∞ found by perturbation theory with PBEsol+U, on the crystal as relaxed in PBEsol+U, with a U of 2.8 eV on Cr, so the longitudinal modes and the highest frequency are less sure than the rest.", "The sums over the modes are given whether or not the crystal survives to each temperature, and leave out anharmonicity, thermal expansion and the spins' part.", "An instability between the calculated wavevectors could be missed, as could a weak one to a uniform strain.", "The Debye temperature is that of a Debye spectrum with the same mean frequency, and can lie far from the usual one, which rests on the sound waves.", "The dispersion's lines are in the reciprocal axes of the conventional cell, and run from Γ up to the wave that doubles the primitive cell. A point with * is interpolated, which is least sure for the lowest branches, and can make a real mode imaginary. At ζ = 0 the longitudinal modes have their shift for that direction.", "Wavevectors q are in the reciprocal axes of the conventional cell.", "The remaining notes are on the crystal's structure and ground state.", "r²SCAN+U can choose the wrong magnetic order, or give one to a crystal that really has none."], "values": {"has_imaginary_modes": false, "highest_frequency_cm-1": 791, "optical_frequencies_at_gamma_cm-1": [54, 152, 158, 165, 168, 168, 178, 179, 187, 189, 200, 211, 222, 231, 235, 237, 239, 248, 254, 289, 289, 292, 293, 295, 322, 342, 345, 348, 354, 357, 358, 360, 368, 372, 409, 411, 415, 428, 455, 480, 481, 485, 491, 492, 498, 504, 533, 538, 549, 559, 565, 574, 584, 599, 716, 721, 791], "frequencies_at_zone_boundary_cm-1": {"q = (1/2, 0, 1/2)": [104, 104, 118, 118, 143, 143, 165, 165, 172, 172, 182, 182, 193, 193, 222, 222, 225, 225, 272, 272, 272, 272, 275, 275, 316, 316, 319, 319, 335, 335, 338, 338, 343, 343, 379, 379, 386, 386, 401, 401, 450, 450, 488, 488, 501, 501, 513, 513, 530, 530, 549, 549, 558, 558, 561, 561, 694, 694, 755, 755], "q = (0, 1/2, 0)": [105, 105, 106, 106, 172, 172, 178, 178, 180, 180, 195, 195, 197, 197, 227, 227, 243, 243, 247, 247, 248, 248, 301, 301, 302, 302, 310, 310, 320, 320, 350, 350, 360, 360, 379, 379, 404, 404, 414, 414, 470, 470, 478, 478, 481, 481, 512, 512, 527, 527, 542, 542, 558, 558, 594, 594, 718, 718, 759, 759], "q = (0, 0, 1/2)": [111, 111, 118, 118, 156, 156, 162, 162, 164, 164, 193, 193, 213, 213, 218, 218, 235, 235, 250, 250, 269, 269, 269, 269, 288, 288, 318, 318, 333, 333, 363, 363, 382, 382, 388, 388, 400, 400, 432, 432, 433, 433, 448, 448, 519, 519, 521, 521, 532, 532, 552, 552, 571, 571, 583, 583, 715, 715, 758, 758], "q = (0, 1/2, 1/2)": [119, 119, 134, 134, 146, 146, 171, 171, 178, 178, 183, 183, 222, 222, 244, 244, 252, 252, 258, 258, 271, 271, 298, 298, 302, 302, 313, 313, 346, 346, 359, 359, 368, 368, 382, 382, 407, 407, 410, 410, 434, 434, 439, 439, 506, 506, 521, 521, 547, 547, 563, 563, 577, 577, 581, 581, 737, 737, 750, 750], "q = (1/2, 0, 0)": [124, 124, 128, 128, 144, 144, 162, 162, 173, 173, 181, 181, 208, 208, 222, 222, 244, 244, 258, 258, 265, 265, 266, 266, 305, 305, 322, 322, 341, 341, 366, 366, 379, 379, 383, 383, 391, 391, 435, 435, 435, 435, 466, 466, 509, 509, 520, 520, 526, 526, 542, 542, 569, 569, 583, 583, 711, 711, 761, 761], "q = (1/2, 1/2, 0)": [124, 124, 124, 124, 148, 148, 148, 148, 186, 186, 186, 186, 241, 241, 241, 241, 265, 265, 265, 265, 298, 298, 298, 298, 309, 309, 309, 309, 347, 347, 347, 347, 370, 370, 370, 370, 412, 412, 412, 412, 446, 446, 446, 446, 504, 504, 504, 504, 545, 545, 545, 545, 581, 581, 581, 581, 745, 745, 745, 745], "q = (1/2, 1/2, 1/2)": [139, 139, 139, 139, 150, 150, 150, 150, 174, 174, 174, 174, 227, 227, 227, 227, 258, 258, 258, 258, 284, 284, 284, 284, 321, 321, 321, 321, 331, 331, 331, 331, 366, 366, 366, 366, 422, 422, 422, 422, 431, 431, 431, 431, 512, 512, 512, 512, 541, 541, 541, 541, 568, 568, 568, 568, 734, 734, 734, 734]}, "dispersion_cm-1": {"(ζ, 0, 0)": {"ζ = 0": [0, 0, 0, 54, 152, 158, 165, 169, 178, 178, 179, 187, 189, 200, 211, 222, 233, 235, 237, 239, 248, 254, 289, 289, 293, 293, 316, 323, 342, 348, 354, 357, 358, 360, 366, 368, 409, 411, 415, 428, 455, 455, 480, 481, 491, 492, 496, 498, 504, 533, 549, 553, 565, 574, 584, 599, 660, 716, 721, 791], "ζ = 1/4*": [73, 77, 93, 114, 143, 156, 158, 163, 168, 184, 195, 200, 204, 211, 212, 212, 214, 226, 253, 254, 256, 264, 278, 280, 290, 302, 320, 329, 345, 351, 357, 366, 368, 371, 372, 374, 391, 405, 417, 435, 445, 454, 458, 483, 494, 497, 511, 513, 514, 528, 543, 558, 560, 573, 580, 596, 679, 723, 728, 786], "ζ = 1/2": [124, 124, 128, 128, 144, 144, 162, 162, 173, 173, 181, 181, 208, 208, 222, 222, 244, 244, 258, 258, 265, 265, 266, 266, 305, 305, 322, 322, 341, 341, 366, 366, 379, 379, 383, 383, 391, 391, 435, 435, 435, 435, 466, 466, 509, 509, 520, 520, 526, 526, 542, 542, 569, 569, 583, 583, 711, 711, 761, 761]}, "(0, ζ, 0)": {"ζ = 0": [0, 0, 0, 54, 152, 158, 165, 168, 170, 178, 179, 187, 189, 200, 211, 222, 231, 237, 239, 248, 254, 289, 289, 292, 293, 295, 323, 342, 345, 346, 354, 357, 358, 360, 368, 372, 400, 409, 415, 428, 455, 466, 480, 481, 485, 491, 492, 498, 504, 533, 538, 549, 559, 574, 584, 599, 673, 716, 721, 791], "ζ = 1/4*": [57, 57, 99, 134, 139, 166, 171, 172, 173, 176, 184, 195, 200, 212, 213, 222, 223, 236, 237, 246, 250, 278, 279, 293, 297, 298, 314, 331, 331, 344, 351, 353, 365, 366, 369, 389, 403, 404, 412, 414, 460, 475, 478, 479, 482, 487, 490, 509, 523, 531, 539, 547, 549, 570, 589, 597, 691, 723, 731, 784], "ζ = 1/2": [105, 105, 106, 106, 172, 172, 178, 178, 180, 180, 195, 195, 197, 197, 227, 227, 243, 243, 247, 247, 248, 248, 301, 301, 302, 302, 310, 310, 320, 320, 350, 350, 360, 360, 379, 379, 404, 404, 414, 414, 470, 470, 478, 478, 481, 481, 512, 512, 527, 527, 542, 542, 558, 558, 594, 594, 718, 718, 759, 759]}, "(0, 0, ζ)": {"ζ = 0": [0, 0, 0, 54, 152, 158, 165, 168, 169, 178, 179, 187, 189, 200, 211, 222, 231, 235, 237, 242, 248, 254, 289, 289, 292, 295, 309, 342, 345, 348, 353, 357, 358, 360, 368, 372, 398, 409, 411, 424, 455, 478, 481, 485, 491, 492, 498, 498, 504, 533, 538, 549, 559, 565, 584, 599, 669, 716, 721, 791], "ζ = 1/4*": [73, 76, 81, 124, 152, 157, 162, 165, 166, 171, 181, 198, 199, 203, 212, 216, 227, 229, 240, 244, 245, 255, 276, 293, 304, 310, 319, 330, 339, 343, 357, 363, 365, 375, 376, 381, 397, 399, 407, 429, 440, 451, 466, 471, 503, 508, 510, 512, 519, 540, 549, 554, 556, 560, 585, 597, 686, 724, 726, 785], "ζ = 1/2": [111, 111, 118, 118, 156, 156, 162, 162, 164, 164, 193, 193, 213, 213, 218, 218, 235, 235, 250, 250, 269, 269, 269, 269, 288, 288, 318, 318, 333, 333, 363, 363, 382, 382, 388, 388, 400, 400, 432, 432, 433, 433, 448, 448, 519, 519, 521, 521, 532, 532, 552, 552, 571, 571, 583, 583, 715, 715, 758, 758]}}, "density_of_states": {"bin_width_cm-1": 40, "percent_of_modes": [0, 0, 2, 8, 9, 8, 9, 7, 9, 9, 6, 5, 6, 8, 6, 0, 0, 2, 4, 1]}, "mean_frequency_cm-1": 363, "mean_frequency_by_element_cm-1": {"Ca": 212, "Cr": 315, "O": 430}, "debye_temperature_of_the_mean_frequency_K": 697, "widest_gap_cm-1": 61, "branch_groups": [{"branches": 56, "range_cm-1": [0, 599], "kinetic_energy_percent": {"O": 58, "Ca": 21, "Cr": 21}}, {"branches": 4, "range_cm-1": [660, 791], "kinetic_energy_percent": {"O": 94}}], "zero_point_energy_meV_per_atom": 67.6, "vibrational_free_energy_meV_per_atom": {"50 K": 67, "100 K": 67, "200 K": 60, "298 K": 45, "600 K": -34, "1000 K": -195}, "vibrational_entropy_J_per_K_mol_atoms": {"50 K": 0.5, "100 K": 3.1, "200 K": 10.5, "298 K": 17.3, "600 K": 32.3, "1000 K": 44.5}, "isochoric_heat_capacity_J_per_K_mol_atoms": {"50 K": 1.6, "100 K": 6.6, "200 K": 14.9, "298 K": 19.1, "600 K": 23.2, "1000 K": 24.3}, "isochoric_specific_heat_at_298_K_J_per_g_K": 0.681, "mean_on_site_force_constant_N_per_m": {"Ca": 122, "Cr": 359, "O": 199}, "rms_displacement_along_one_axis_at_298_K_Å": {"Ca": 0.078, "Cr": 0.057, "O": 0.074}, "rms_displacement_along_one_axis_at_0_K_Å": {"Ca": 0.048, "Cr": 0.036, "O": 0.055}, "rms_displacement_by_axis_at_298_K_Å": {"Ca": {"a": 0.08, "b": 0.079, "c": 0.077}, "Cr": {"a": 0.054, "b": 0.063, "c": 0.054}, "O": {"a": 0.075, "b": 0.074, "c": 0.072}}}, "structure": {"cell": {"a": 5.376, "b": 7.401, "c": 5.272}, "sites": [["Ca", "4c", 0.0398, 0.25, 0.4931], ["Cr", "4a", 0, 0, 0], ["O", "4c", 0.4861, 0.25, 0.5682], ["O", "8d", 0.2065, 0.536, 0.7178]], "relaxed_in": "r²SCAN+U (U = 1 eV on Cr)", "starting_structure": "a calculated one from the Materials Project"}, "ground_state": {"method": "r²SCAN+U", "program": "dft", "energy_above_hull_meV_per_atom": 46, "magnetic_order": "antiferromagnetic"}, "notes_on_the_results": {"notes": ["The optical frequencies at Γ are without the shift of the longitudinal modes, which takes none above the highest.", "The zone's boundary is listed only where a wave doubles the cell. The softest mode there has 74% of its kinetic energy on Cr and 23% on O, and moves the atoms mostly along b. Cr moves furthest.", "The forces are those of its calculated antiferromagnetic order at 0 K.", "The remaining notes are on the crystal's structure and ground state.", "In our tests on oxides of tetravalent or pentavalent Cr, so narrow a gap in r²SCAN with a U was typically a quarter of HSE06's. So it may be several times too narrow, though the only one that we could set against measurement was too wide."]}, "run_times": {"this_property": ["r²SCAN+U single point, 81 runs (spin-polarised): from 32 s (20 atoms, 256 k-points) to 6.3 min (40 atoms, 128 k-points) on 16 vCPUs (AMD EPYC), summing to 3.8 h.", "PBEsol+U single point, 4 runs (20 atoms, spin-polarised): from 8 s (24 k-points, light settings) to 21 s (54 k-points) on 4 vCPUs (AMD EPYC), summing to 56 s.", "PBEsol+U single point, 2 runs (20 atoms, spin-polarised): 19 s (192 k-points) and 20 s (200 k-points) on 16 vCPUs (AMD EPYC).", "PBEsol+U search for the lowest filling of the orbitals, 2 runs (20 atoms, 18 k-points, spin-polarised, light settings): 9 to 93 s each on 4 vCPUs (AMD EPYC).", "PBEsol+U relaxation (20 atoms, 96 k-points, spin-polarised, 8 steps): 24 s on 16 vCPUs (AMD EPYC).", "PBEsol+U single point with band energies, 2 runs (20 atoms, 200 k-points, spin-polarised): 25 s (bands at 77 k-points) and 26 s (bands at 181 k-points) on 16 vCPUs (AMD EPYC).", "PBEsol+U DFPT permittivity and Born charges with their ground state (20 atoms, 200 k-points, 800-point k-mesh for the field's response in a reduced basis, spin-polarised): 7.9 min on 32 vCPUs (AMD EPYC).", "phonopy, phonon spectrum and thermal properties from given force constants (20 atoms): 9 s on 4 vCPUs (Intel Xeon).", "phonopy, phonon density of states from given force constants (20 atoms): 4 s on 4 vCPUs (Intel Xeon).", "phonopy, phonon dispersion from given force constants (20 atoms): 2 s on 4 vCPUs (Intel Xeon).", "Together these used 65 vCPU-hours."]}}